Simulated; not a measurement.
{"formula": "Y2Si(PO4)2(P2O7)", "space_group": "P2_12_12", "property": "Bader charges", "method": {"name": "r²SCAN, with Bader's analysis of the density", "program": "our DFT code", "known_error": "In our tests on over 100 crystals, our DFT code's and VASP's mean charges of an element differed by 0.01 e in the median, and by about 0.3 e at most, in perchlorates, where our DFT code's match a calculation with all the electrons."}, "notes": ["Sites are numbered by element in the order of the structure's list, and are given only where an element's atoms differ by 0.05 e or more.", "A Bader charge is not an oxidation state: in a salt it's usually smaller, and in an alloy it also counts how the atoms share the space.", "Our own script averages the atoms' charges, and gives any maximum of the density on a bond between two like atoms of a non-metal or metalloid to those atoms.", "The remaining notes are on the crystal's structure and ground state.", "The gap in r²SCAN is typically 20 to 30% too narrow, by our tests."], "values": {"mean_charges_e": {"Y": 2.38, "Si": 3.36, "P": 3.91, "O": -1.58}, "charges_of_unlike_sites_e": {"O1": -1.62, "O2": -1.63, "O3": -1.56, "O4": -1.56, "O5": -1.55, "O6": -1.56, "O7": -1.64, "O8": -1.56}, "mean_basin_volumes_Å3": {"Y": 12.3, "Si": 2.8, "P": 2.8, "O": 17.4}}, "structure": {"cell": {"a": 7.008, "b": 16.356, "c": 5.461}, "sites": [["Y", "4c", 0.0938, 0.2837, 0.1324], ["Si", "2a", 0, 0, 0.5374], ["P", "4c", 0.088, 0.1692, 0.686], ["P", "4c", 0.1349, 0.4273, 0.6507], ["O", "2b", 0, 0.5, 0.5707], ["O", "4c", 0.0717, 0.0726, 0.7176], ["O", "4c", 0.0773, 0.7922, 0.8308], ["O", "4c", 0.0871, 0.1856, 0.4153], ["O", "4c", 0.093, 0.3981, 0.9033], ["O", "4c", 0.1226, 0.3656, 0.4512], ["O", "4c", 0.1645, 0.97, 0.3504], ["O", "4c", 0.2354, 0.6986, 0.1749]], "relaxed_in": "r²SCAN", "starting_structure": "a calculated one from the Materials Project"}, "ground_state": {"method": "r²SCAN", "program": "our DFT code", "energy_above_hull_meV_per_atom": 11, "magnetic_order": "none"}, "notes_on_the_results": {"notes": ["The basins leave out 4% of the cell, where the density is under 0.001 electrons per bohr³."]}, "run_times": {"this_property": ["Our DFT code, r²SCAN single point with Bader charges (44 atoms, 72 k-points): 42 s on 16 vCPUs (AMD EPYC)."]}}